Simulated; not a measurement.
{"subject": "Diffusion of one Si adatom on bare β-Si₃N₄(0001)", "series": ["Adatoms on bare β-Si₃N₄(0001), in which the adatom changes", "Si adatoms on bare faces of compounds and semiconductors, in which the substrate changes"], "substrate": "The cell has H₁₈N₆₀Si₄₅ and one adatom, in 13.16 × 13.16 Å at 120°, and is 22.8 Å high. The slab was cut from the bulk crystal, with five atomic planes. Its lowest layers are held at the bulk's places, and their cut bonds are capped with H. Its top was annealed with the learned potential PET-MAD-S 1.6, and r²SCAN+rVV10 then chose among several forms. Its lattice constants are r²SCAN+rVV10's. This is the cleaved face, whose threefold Si and twofold N atoms have states in the gap. The crystal's own narrow channels run straight through the slab, to its held back. So a structure in which the slab's atoms have moved far can count some of that gain as binding. The clean slab was relaxed in each semilocal method, also from one random shake, which found nothing lower by over 0.02 eV.", "method": {"r²SCAN+rVV10": "Plane-wave PAW in the DFT code, with a cutoff of 510 eV (the middle of a smooth one), 2 × 2 k-points centred on Γ, Gaussian smearing of 0.01 eV extrapolated to zero, and a dipole correction. Spin is collinear, with a free moment. Each site and saddle is converged to 0.03 eV/Å on DFT's own forces, and each saddle's DFT curvature along its path is negative or nearly zero, unless a doubt says otherwise. Forces had an SCF tolerance of 1e-6 eV an atom, which is looser than the default. Each energy had the default, and the program's search for lower electronic states.", "rev-vdW-DF2": "Converged in the same way in the same cell, with a cutoff of 510 eV. Its points began at r²SCAN+rVV10's, and it had no search of its own for other sites or paths.", "PBEsol": "Converged in the same way in the same cell, with a cutoff of 510 eV. Its points began at r²SCAN+rVV10's, and it had no search of its own for other sites or paths.", "HSE06+D3(BJ)": "Single points on r²SCAN+rVV10's structures, at 510 eV, with the search for lower electronic states. D3 has its published weights, under which its coefficients can jump along a path, so the barriers are HSE06's without it. Only each route's highest saddle was repeated.", "search": "The learned potential PET-MAD-S v1.6.0 and then PET-OMat-S v1.0.0, corrected to this case's 106 r²SCAN+rVV10 points, proposed the structures. From 17 unlike places it found 5 sites and traced 18 paths between sites. Exchange with the surface's atoms isn't covered. Every energy here is DFT's, but which sites a saddle joins, and the stability of each point in other directions, rest on that corrected potential. Routes that stop at a minimum beneath the surface weren't sought.", "left_out": "The energies have no zero-point or thermal part, and no spin–orbit coupling. The cell is neutral, and the surface has no defects but those named."}, "known_errors": ["Against 87 measured barriers on flat faces, mostly of metals, r²SCAN+rVV10's median error is 26% (0.08 eV), more often too high than too low, which misses our mark of 20%. Between cases that share an adatom or a substrate and differ by over 0.1 eV, it has the right order in 169 of 186 pairs, with a mean error of 47% of the mean difference. The measurements have errors too, and those of different laboratories sometimes differ severalfold. Only 9 of them aren't on metals (Ge(001), Si(001), TiO2(110), graphene), and there the median error is 31% (0.09 eV), or 26% in PBEsol.", "Against 26 measured adsorption energies of metal atoms, nearly all on metals, r²SCAN+rVV10's median error is 26% (0.53 eV; always guessing the measured median gives 15%), and it binds too strongly in 21. That misses our mark of 10%.", "A harder search from other starts, begun on another potential, was made for 19 random cases of this sort (4 slower ones, on the less symmetric faces above all, had not ended, and may do worse). It changed 1 of 18 barriers by over 0.03 eV (+0.12 eV), and 3 more had a value in only one of the searches. Rearranged structures are only met by chance, and it met one over 0.1 eV below the usual search's lowest in 4 of those cases. In one its lowest site was 0.1 eV (3%) lower.", "Thicker or wider slabs of this sort weren't tried with an adatom."], "meanings": "An adsorption energy is from the clean slab and the free atom, and is negative where the atom binds. A barrier for hopping is the highest saddle on the lowest route that was found from the adatom's lowest site to a copy of it, less that site's energy. A structure counts as rearranged, and not as a site, if an atom of the slab has left its place, or if the adatom lies over 2 Å below where it would touch the slab from above (by covalent radii).", "doubts": ["Some of these results are doubtful; see the notes after them."], "energies_eV": {"barrier for hopping, in the easiest direction": {"r²SCAN+rVV10": 1.225, "rev-vdW-DF2": 1.194, "PBEsol": 1.284, "HSE06": 1.34}, "adsorption energy": {"r²SCAN+rVV10": -4.856, "rev-vdW-DF2": -4.83, "PBEsol": -5.076, "HSE06+D3(BJ)": -4.926}, "adsorption energy in the rearranged structure": {"r²SCAN+rVV10": -5.536}}, "agreement_between_methods": ["The barrier for hopping spans 0.146 eV among these 4 methods, or 12% of their mean size.", "The adsorption energy spans 0.246 eV among these 4 methods, or 5% of their mean size.", "They agree on the sign of each energy that more than one of them gives."], "routes_in_r²SCAN+rVV10": {"barrier for hopping, in the easiest direction": "Routes of this height span the whole plane. On the corrected potential one of them has 4 moves, of 2.7, 0.4, 2.4 and 2.3 Å, and advances by (6.6, -3.8) Å."}, "sites_and_saddles_in_r²SCAN+rVV10": {"lowest site": {"nearest_neighbours_A": "1 N at 1.72, 1 Si at 2.42", "height_over_the_clean_slab's_outermost_atom_A": 0.88, "most_displaced_atom_of_the_slab": "Si, by 0.32 Å", "adatom's_Bader_charge_e": 0.94, "adatom's_Hirshfeld_moment_muB": 0.0, "highest_filled_and_lowest_empty_level_at_the_sampled_k_points_from_the_vacuum_eV": {"r²SCAN+rVV10": [-5.98, -4.48], "HSE06+D3(BJ)": [-6.37, -4.26]}, "atoms_around_the_adatom_A": "Si 0.00 0.00 0.00; N 0.22 1.16 -1.25; Si 1.92 0.95 -1.13; Si -2.01 -1.12 -1.15; Si -0.76 1.24 -2.66; N -1.74 -0.18 -2.61; N -1.36 -2.62 -1.12; N 2.47 0.17 -2.56; N 2.68 -2.23 -1.11; N 2.65 2.54 -0.87; N -1.74 2.62 -2.58; N -3.79 -1.20 -0.87"}, "saddle of the hop": {"energy_over_the_lowest_site_eV": 1.225, "nearest_neighbours_A": "1 N at 1.77", "height_over_the_clean_slab's_outermost_atom_A": 0.6, "most_displaced_atom_of_the_slab": "Si, by 0.39 Å", "adatom's_Bader_charge_e": 1.24, "adatom's_Hirshfeld_moment_muB": 0.22, "highest_filled_and_lowest_empty_level_at_the_sampled_k_points_from_the_vacuum_eV": {"r²SCAN+rVV10": [-5.08, -4.54], "HSE06+D3(BJ)": [-5.11, -4.28]}, "adatom's_rough_share_of_the_motion_along_the_path": 0.21, "atoms_around_the_adatom_A": "Si 0.00 0.00 0.00; N -1.44 -0.48 -0.91; N 0.68 0.53 -2.02; Si -1.06 0.36 -2.35; N 2.69 -0.86 -0.83; Si 1.77 -0.90 -2.24; Si -2.56 -1.80 -0.77; N 1.00 2.98 -0.79; N 0.67 -2.21 -2.34; Si 0.24 -3.17 -0.97; Si 1.43 2.16 -2.19; N -1.67 1.96 -2.33; N -1.47 -3.22 -0.62; Si -2.28 2.81 -0.94; N -1.50 -0.46 -3.78"}, "rearranged structure": {"energy_over_the_lowest_site_eV": -0.68, "nearest_neighbours_A": "1 N at 1.71, 1 N at 1.74, 1 N at 1.87, 1 Si at 2.24, 1 Si at 2.48", "height_over_the_clean_slab's_outermost_atom_A": -0.13, "most_displaced_atom_of_the_slab": "Si, by 1.66 Å, with its neighbours 1 N at 1.70, 1 N at 1.75, 1 N at 1.94, 1 Si at 2.24 Å", "adatom's_Hirshfeld_moment_muB": 0.02, "highest_filled_and_lowest_empty_level_at_the_sampled_k_points_from_the_vacuum_eV": {"r²SCAN+rVV10": [-5.44, -3.42]}, "atoms_around_the_adatom_A": "Si 0.00 0.00 0.00; N -0.23 1.68 0.20; N 1.72 0.16 -0.19; N -0.61 -0.88 -1.53; Si -1.67 -1.49 -0.03; Si 1.57 1.93 -0.05; Si 2.50 -0.70 -1.49; Si 0.11 -2.55 -1.58; N -0.87 -3.04 -0.20; Si -1.07 -0.04 -3.03; Si -1.12 3.01 -0.33; N 1.81 -2.30 -1.44; N -0.34 1.52 -2.98; N -3.28 -0.93 -0.11; N 1.90 2.57 -1.60; N 2.07 0.11 -3.00; Si 1.39 1.72 -3.01; N -2.30 2.79 -1.54; N -2.78 0.07 -2.99; Si -3.82 0.03 -1.56"}}, "clean_surface": {"band_edges_on_a_Γ_centred_3x3_mesh_from_the_vacuum_eV": {"r²SCAN+rVV10": [-6.19, -3.34], "HSE06+D3(BJ)": [-6.75, -3.02]}, "the_same_at_the_k_points_of_the_adatom's_runs,_which_can_miss_the_edges": {"r²SCAN+rVV10": [-6.19, -3.35], "HSE06+D3(BJ)": [-6.75, -3.03]}}, "free_atom": {"moment_muB": {"r²SCAN+rVV10": 2.0, "rev-vdW-DF2": 2.0, "PBEsol": 2.0, "HSE06+D3(BJ)": 2.0}}, "notes_on_the_results": {"doubts": ["The search met a structure in which the atom has gone beneath the surface, or displaced or reacted with its atoms, and which is 0.68 eV lower in r²SCAN+rVV10. So any barriers are those of a metastable adatom, and the barrier to that structure, which wasn't calculated, may be lower.", "In r²SCAN+rVV10 a path between sites that is lower than the hop leads down into a rearranged structure, on the corrected potential. It wasn't counted as a hop, so the atom may well sink or react before it hops, and no rates are given.", "For the lowest site, the program warned in r²SCAN+rVV10 of cancelled moments."]}, "run_times": ["r²SCAN+rVV10 relaxation of a clean slab (123 atoms): 97 s on 16 vCPUs (AMD EPYC).", "search for sites and paths on the learned potential PET-MAD-S v1.6.0 (124 atoms): 3,486 s on 16 vCPUs (Intel Xeon).", "r²SCAN+rVV10 single points that steer the search in the DFT code, 21 runs (124 atoms): 152 to 708 s each on 16 vCPUs (AMD EPYC, AMD EPYC 9755, Intel Xeon).", "search for sites and paths on the learned potential PET-OMat-S v1.0.0, corrected to the DFT points so far, 6 runs (124 atoms): 1,046 to 8,734 s each on 16 vCPUs (AMD EPYC, Intel Xeon).", "r²SCAN+rVV10 points that settle a minimum, and its search for lower states, in the DFT code, 5 runs (124 atoms): 635 to 1,371 s each on 16 vCPUs (AMD EPYC 9755, Intel Xeon, Intel Xeon 6975P-C).", "r²SCAN+rVV10 points that settle a saddle, and its search for lower states, in the DFT code, 3 runs (124 atoms): 455 to 3,689 s each on 16 vCPUs (Intel Xeon, Intel Xeon 6975P-C).", "r²SCAN+rVV10 single point of a clean slab, with the search for lower states, in the DFT code (123 atoms): 93 s on 16 vCPUs (AMD EPYC).", "r²SCAN+rVV10 states of a free atom in the DFT code (1 atoms): 153 s on 8 vCPUs (AMD EPYC).", "r²SCAN+rVV10 single point of a clean slab, for its band edges, in the DFT code (123 atoms): 9 s on one H200.", "rev-vdW-DF2 relaxation of a clean slab, 2 runs (123 atoms): 43 to 146 s each on 16 vCPUs (AMD EPYC).", "rev-vdW-DF2 single point of a clean slab, with the search for lower states, in the DFT code (123 atoms): 86 s on 16 vCPUs (AMD EPYC).", "rev-vdW-DF2 states of a free atom in the DFT code (1 atoms): 146 s on 8 vCPUs (AMD EPYC).", "rev-vdW-DF2 points that settle a saddle, and its search for lower states, in the DFT code (124 atoms): 1,224 s on 16 vCPUs (AMD EPYC).", "rev-vdW-DF2 points that settle a minimum, and its search for lower states, in the DFT code (124 atoms): 870 s on 16 vCPUs (Intel Xeon).", "PBEsol relaxation of a clean slab, 2 runs (123 atoms): 29 to 96 s each on 16 vCPUs (AMD EPYC).", "PBEsol single point of a clean slab, with the search for lower states, in the DFT code (123 atoms): 79 s on 16 vCPUs (AMD EPYC).", "PBEsol states of a free atom in the DFT code (1 atoms): 57 s on 8 vCPUs (AMD EPYC).", "PBEsol points that settle a saddle, and its search for lower states, in the DFT code (124 atoms): 517 s on 16 vCPUs (AMD EPYC).", "PBEsol points that settle a minimum, and its search for lower states, in the DFT code (124 atoms): 193 s on 16 vCPUs (Intel Xeon).", "HSE06+D3(BJ) single point of a clean slab, with the search for lower states, in the DFT code (123 atoms): 34 s on one H100.", "HSE06+D3(BJ) states of a free atom in the DFT code (1 atoms): 137 s on 8 vCPUs (AMD EPYC).", "HSE06+D3(BJ) single point of a clean slab, for its band edges, in the DFT code (123 atoms): 9 s on one H100.", "HSE06+D3(BJ) single points, with the search for lower states, in the DFT code (124 atoms): 981 s on 32 vCPUs (AMD EPYC)."]}